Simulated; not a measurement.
{"formula": "Y3ZrP4", "space_group": "Cmmm", "property": "Bader charges", "method": {"name": "r²SCAN, with Bader's analysis of the density", "program": "our DFT code", "known_error": "In our tests on over 100 crystals, our DFT code's and VASP's mean charges of an element differed by 0.01 e in the median, and by about 0.3 e at most, in perchlorates, where our DFT code's match a calculation with all the electrons."}, "notes": ["A Bader charge is not an oxidation state: in a salt it's usually smaller, and in an alloy it also counts how the atoms share the space.", "Our own script averages the atoms' charges, and gives any maximum of the density on a bond between two like atoms of a non-metal or metalloid to those atoms.", "Electrons between the atoms, as in an electride, count as an atom's unless the density has a maximum there."], "structure": {"cell": {"a": 7.9, "b": 11.123, "c": 3.928}, "sites": [["Y", "2a", 0, 0, 0], ["Y", "4f", 0.25, 0.25, 0.5], ["Zr", "2b", 0.5, 0, 0], ["P", "4h", 0.2612, 0, 0.5], ["P", "4i", 0, 0.2562, 0]], "relaxed_in": "r²SCAN", "starting_structure": "a calculated one from the Alexandria database"}, "values": {"mean_charges_e": {"Y": 1.81, "Zr": 1.88, "P": -1.83}, "mean_basin_volumes_Å3": {"Y": 14.7, "Zr": 14.3, "P": 28.5}}, "ground_state": {"method": "r²SCAN", "program": "our DFT code", "energy_above_hull_meV_per_atom": 12, "magnetic_order": "none"}, "run_times": {"this_property": ["Our DFT code, r²SCAN single point with Bader charges (8 atoms, 540 k-points): 18 s on 4 vCPUs (AMD EPYC)."]}}